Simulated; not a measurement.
{"formula": "TaNiGe", "space_group": "P4/nmm", "property": "electric field gradients and quadrupole couplings", "method": {"name": "r²SCAN", "program": "our DFT code", "known_error": "In our tests on 74 crystals, none a known magnet or with a U, 83 quadrupole couplings lay typically 10% from the measured ones, but small ones can be far off, and in four salts with nearly degenerate d orbitals Fe's Mössbauer splittings were mostly 1.6 to 3 times too large."}, "notes": ["The gradients are for atoms at rest. Vzz is the tensor's principal value of largest size. A coupling is the size of eQVzz/h, for the isotope's tabulated quadrupole moment Q (Stone, IAEA, INDC(NDS)-0833, 2021).", "Spin–orbit coupling is left out, which can move the gradients at and beside Ta. In our tests it moved some heavy elements' by next to nothing, and Bi's in Bi₂Se₃ by over half.", "The gradient at Ni is less sure than the known error says. In our repeats of gradients over 0.3 × 10²¹ V/m² that passed our other checks, our DFT code's and VASP's sizes differed by over a quarter at 17 of 48 sites of Ni and 12 of 44 of Ir, against 4% of all others.", "The gradients are those of the magnetic state, whose order, uneven filling of the orbitals or slight distortion can give a site a gradient or an asymmetry that the structure's symmetry forbids. Where it makes a site's atoms differ, the largest is given. An NQR line leaves out the hyperfine field of that order, which would split it."], "caution": "Some of these results are doubtful; see the notes after them.", "structure": {"origin_choice": 2, "cell": {"a": 3.601, "c": 6.526}, "sites": [["Ta", "2c", 0.25, 0.25, 0.3603], ["Ni", "2a", 0.75, 0.25, 0], ["Ge", "2c", 0.25, 0.25, 0.7662]], "relaxed_in": "r²SCAN", "starting_structure": "a calculated one from the Alexandria database"}, "values": {"sites": {"Ta": {"Vzz_1e21_V_per_m2": -10.7, "asymmetry": 0.0, "isotope": "181Ta", "quadrupole_coupling_size_MHz": 823, "highest_NQR_line_MHz": 176}, "Ni": {"Vzz_1e21_V_per_m2": 0.56, "asymmetry": 0.0, "isotope": "61Ni", "quadrupole_coupling_size_MHz": 2.2, "highest_NQR_line_MHz": 1.1}, "Ge": {"Vzz_1e21_V_per_m2": -0.01}}}, "ground_state": {"method": "r²SCAN", "program": "our DFT code", "energy_above_hull_meV_per_atom": 52, "magnetic_order": "antiferromagnetic"}, "notes_on_the_results": {"notes": ["By Löwdin's projections, Ge's p orbital along the axis of Vzz holds 1.11 electrons, and the two across it 1.09 each on average. These counts move charge from anions to cations, so they compare only between sites with like neighbours, and to about 0.03 electron. In our tests an imbalance of under 0.2 electron followed the gradient poorly.", "At Ta and Ni, a coarser mesh of k-points may change the gradient by up to a quarter, or by 0.04 × 10²¹ V/m² where it is small.", "At Ge the asymmetry comes out as 0.00, with Vzz along c, and 73Ge's coupling and highest NQR line as 0.061 and 0.01 MHz. Only Vzz is given as a value, and it shows only that the gradient is near zero, since in a metal so small a one may be mostly the k-mesh's noise.", "The remaining notes are on the crystal's structure and ground state.", "The crystal lies 52 meV per atom above another structure of this formula, one from the Materials Project in space group Pnma.", "DFT often gives a metal weak moments that the real one lacks, so this one's may not be real."]}, "run_times": {"this_property": ["Our DFT code, r²SCAN single point with electric field gradients, 2 runs (12 atoms, spin-polarised): 24 s (512 k-points) and 40 s (1,176 k-points) on 16 vCPUs (Intel Xeon).", "Our DFT code, r²SCAN single point (12 atoms, 512 k-points, spin-polarised): 9 s on 16 vCPUs (AMD EPYC).", "Together these used 19 vCPU-minutes."]}}